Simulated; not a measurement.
{"formula": "KCuTiSe2S", "space_group": "P2_1/m", "property": "electric field gradients and quadrupole couplings", "method": {"name": "r²SCAN", "program": "dft", "known_error": "In our tests on 74 crystals, 83 quadrupole couplings of various elements lay typically 10% from the measured ones, and within 25% four times in five, though small ones can be far off."}, "notes": ["The gradients are for atoms at rest. Vzz is the tensor's principal value of largest size. A coupling is the size of eQVzz/h, for the isotope's tabulated quadrupole moment Q (Stone, IAEA, INDC(NDS)-0833, 2021). A site's number counts its element's sites in the structure's order.", "The remaining notes are on the crystal's structure and ground state.", "r²SCAN puts Cu's and Ag's filled d levels too high, so such a compound's gap is typically 0.6 to 1.1 eV too narrow, and can close."], "caution": "Some of these results are doubtful; see the notes after them.", "values": {"sites": {"K": {"Vzz_1e21_V_per_m2": -1.33, "asymmetry": 0.3, "isotope": "39K", "quadrupole_coupling_size_MHz": 1.94, "highest_NQR_line_MHz": 0.986}, "Cu": {"Vzz_1e21_V_per_m2": 1.35, "asymmetry": 0.25, "Vzz_axis": "at 23° to its shortest bond (to Se)", "isotope": "63Cu", "quadrupole_coupling_size_MHz": 7.2, "highest_NQR_line_MHz": 3.64}, "Ti": {"Vzz_1e21_V_per_m2": -2.55, "asymmetry": 0.4, "isotope": "49Ti", "quadrupole_coupling_size_MHz": 15.2, "highest_NQR_line_MHz": 3.21}, "Se1": {"Vzz_1e21_V_per_m2": -6.94, "asymmetry": 0.89}, "Se2": {"Vzz_1e21_V_per_m2": 9.3, "asymmetry": 0.86}, "S": {"Vzz_1e21_V_per_m2": -2.25, "asymmetry": 0.24, "isotope": "33S", "quadrupole_coupling_size_MHz": 3.77, "highest_NQR_line_MHz": 1.9}}}, "structure": {"cell": {"a": 8.239, "b": 3.718, "c": 9.433, "beta": 112.86}, "sites": [["K", "2e", 0.2471, 0.25, 0.2358], ["Cu", "2e", 0.4195, 0.25, 0.8976], ["Ti", "2e", 0.8181, 0.25, 0.344], ["Se", "2e", 0.392, 0.25, 0.6373], ["Se", "2e", 0.7455, 0.25, 0.0587], ["S", "2e", 0.9713, 0.25, 0.6301]], "relaxed_in": "r²SCAN", "starting_structure": "a calculated one from the Open Quantum Materials Database"}, "ground_state": {"method": "r²SCAN", "program": "dft", "energy_above_hull_meV_per_atom": 3, "magnetic_order": "none"}, "notes_on_the_results": {"notes": ["By Löwdin's projections, Cu's d orbitals hold 9.75 electrons, and dxy + dx²−y² − (dxz + dyz)/2 − dz² is +0.03, with z along the axis of Vzz. These counts move charge from anions to cations, so they compare only between sites with like neighbours, and to about 0.03 electron. A positive imbalance makes Vzz more positive, but uneven p orbitals, which aren't counted, often outweigh it.", "Where the asymmetry is near 1, Vzz's sign and axis say little."]}, "run_times": {"this_property": ["r²SCAN single point with electric field gradients, 2 runs (12 atoms): 18 s (320 k-points) and 43 s (728 k-points) on 16 vCPUs (Intel Xeon).", "r²SCAN single point (12 atoms, 320 k-points): 19 s on 16 vCPUs (AMD EPYC).", "Together these used 21 vCPU-minutes."]}}